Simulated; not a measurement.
{"formula": "NaTl2MnCl5", "space_group": "Cmc2_1", "property": "relaxed structure and formation energy", "method": {"name": "r²SCAN+U+rVV10 (U = 1.7 eV on Mn)", "program": "our DFT code", "known_error": "On oxides and halides with a U in our tests, it missed measured formation enthalpies by 0.03 eV per atom and volumes by 2% on average. Its competing phases and elements may have used any of our builds. Put on one zero, their energies agreed within 0.13 meV per atom in nine of ten, but about one magnetic run in fifty ended in another state."}, "notes": ["A learned potential took the relaxation's first steps, and DFT finished it. No distortion of lower symmetry was looked for, except any that an order of spins or orbitals brings, so the crystal may be unstable against one.", "The values with spin–orbit coupling rest on a further run, with no atom moved and the spins started along c. All the others leave it out. In our tests on six compounds, our DFT code and VASP differed by 0.01 eV per atom on average in the coupling's effect on the formation energy.", "The hull is built from a list of measured and predicted phases of these elements, in the same method. Most of those were relaxed by a learned potential and then loosely by DFT, which in a few left the potential's cell as it was.", "The energies of the metals with a U, and of O₂, F₂ and Cl₂, each have a shift that is fitted to measured formation enthalpies.", "A label such as Tl1 counts that element's sites, in the structure's order.", "The formation energy is relative to bcc Na, hcp Tl, Mn's fitted energy and Cl₂'s fitted energy.", "Our list of phases has no other structure of this formula, so none was compared.", "In our tests on five chlorides and bromides, the gap in r²SCAN with a U was up to 1.5 eV too narrow.", "With spin–orbit coupling a gap in r²SCAN+U+rVV10 is usually too narrow, so it needn't be nearer the real one than the gap without.", "r²SCAN+U+rVV10 can choose the wrong magnetic order, or give one to a crystal that really has none."], "caution": "Some of these results are doubtful; see the notes after them.", "structure": {"cell": {"a": 3.913, "b": 17.185, "c": 14.131}, "sites": [["Na", "4a", 0, 0.0224, 0], ["Tl", "4a", 0, 0.3528, 0.1608], ["Tl", "4a", 0, 0.406, 0.7828], ["Mn", "4a", 0, 0.2888, 0.4385], ["Cl", "4a", 0, 0.0113, 0.6783], ["Cl", "4a", 0, 0.143, 0.4657], ["Cl", "4a", 0, 0.1843, 0.0551], ["Cl", "4a", 0, 0.2266, 0.8183], ["Cl", "4a", 0, 0.4319, 0.3914]], "relaxed_in": "r²SCAN+U+rVV10 (U = 1.7 eV on Mn)", "before_relaxation": {"source": "a calculated one from the Alexandria database", "space_group": "Cmc2_1", "cell": {"a": 4.01, "b": 17.289, "c": 14.932}, "sites": [["Na", "4a", 0, 0.0367, 0], ["Tl", "4a", 0, 0.3546, 0.1596], ["Tl", "4a", 0, 0.4154, 0.7922], ["Mn", "4a", 0, 0.2784, 0.4271], ["Cl", "4a", 0, 0.0078, 0.6691], ["Cl", "4a", 0, 0.1365, 0.457], ["Cl", "4a", 0, 0.1982, 0.0355], ["Cl", "4a", 0, 0.2342, 0.8107], ["Cl", "4a", 0, 0.4219, 0.3918]]}}, "values": {"formation_energy_eV_per_atom": -1.489, "energy_above_hull_meV_per_atom": 56, "band_gap_eV": 3.11, "gap_is_direct": false, "least_direct_gap_eV": 3.29, "density_g_per_cm3": 4.64, "volume_Å3_per_atom": 26.4, "magnetic_order": "antiferromagnetic", "kind_of_order_is_decided_in_this_method": false, "net_moment_μB_per_formula_unit": 0.0, "formation_energy_with_spin_orbit_eV_per_atom": -1.449, "band_gap_with_spin_orbit_eV": 2.84, "dimensions_of_bonding": 3, "is_polar": true, "nearest_neighbours_Å": {"Mn–Cl": 2.53, "Na–Cl": 2.58, "Tl–Cl": 3.05}, "neighbours": {"Na": "5 Cl at 2.58 to 2.89 Å [distorted NaCl₅ trigonal bipyramid]", "Tl1": "8 Cl at 3.06 to 3.53 Å", "Tl2": "6 Cl at 3.05 to 3.35 Å", "Mn": "6 Cl (1 at 2.53, 1 at 2.55 and 4 at 2.60 Å) [MnCl₆ octahedron, angles 82 to 98°]", "Cl1": "1 Na at 2.58 Å and 4 Tl (2 at 3.05 and 2 at 3.06 Å)", "Cl2": "1 Mn at 2.53 Å, 1 Na at 2.88 Å and 4 Tl (2 at 3.35 and 2 at 3.38 Å)", "Cl3": "2 Mn at 2.60 Å (98° apart), 1 Na at 2.89 Å and 1 Tl at 3.26 Å", "Cl4": "2 Mn at 2.60 Å (97° apart) and 3 Tl (1 at 3.12 and 2 at 3.26 Å)", "Cl5": "1 Mn at 2.55 Å, 2 Na at 2.61 Å and 2 Tl at 3.18 and 3.53 Å"}, "shortest_distances_of_other_pairs_Å": {"Na–Mn": 3.89, "Na–Na": 3.91, "Tl–Tl": 3.91, "Mn–Mn": 3.91}, "lowest_mixture_of_other_formulas": [{"formula": "TlMnCl3", "space_group": "Pnma", "share_of_atoms": 0.556, "formation_energy_eV_per_atom": -1.48, "structure_is_from": "the Materials Project"}, {"formula": "NaCl", "space_group": "Fm-3m", "share_of_atoms": 0.222, "formation_energy_eV_per_atom": -2.091, "structure_is_from": "the Materials Project"}, {"formula": "TlCl", "space_group": "Pm-3m", "share_of_atoms": 0.222, "formation_energy_eV_per_atom": -1.158, "structure_is_from": "the Materials Project"}], "energy_above_that_mixture_meV_per_atom": 56}, "notes_on_the_results": {"notes": ["Through its 5 Cl, Na shares edges with 4 Tl and 2 Mn, and corners with 2 Na (Na–Cl–Na 97°), 5 Tl and 1 Mn. Through its 8 Cl, Tl1 shares faces with 3 Tl and 1 Mn, edges with 2 Na, 1 Tl and 2 Mn, and corners with 3 Na, 6 Tl and 2 Mn. Through its 6 Cl, Tl2 shares a face with 1 Tl, edges with 2 Na, 3 Tl and 2 Mn, and corners with 2 Na, 6 Tl (Tl–Cl–Tl 108 to 167°) and 1 Mn. Through its 6 Cl, Mn shares a face with 1 Tl, edges with 2 Na, 4 Tl and 2 Mn, and corners with 1 Na and 3 Tl.", "The magnetic order is undecided, since the lowest states are too close to rank with confidence.", "Occupations of the d shells' natural orbitals, out of 1 for each spin, with U = 1.7 eV on Mn: Mn, majority 1.00 × 4, 0.99 and minority 0.09, 0.08, 0.03, 0.02 × 2.", "The band gap is indirect, from the zone-boundary point k = (0, 1, 0) to a point near k = (0.5, 0, 0). The least direct gap lies at the zone-boundary point k = (0.5, 0.5, 0). Here k is in the reciprocal axes of the conventional cell."]}, "run_times": {"relaxation_and_ground_state": ["The learned potential PET-OMat, first guess at the structure, which DFT may not use (18 atoms): 10 s on 4 vCPUs (Intel Xeon).", "Our DFT code, r²SCAN+U+rVV10 single point, 4 runs (18 atoms, spin-polarised): from 33 s (20 k-points, light settings) to 59 s (24 k-points, light settings) on 4 vCPUs (Intel Xeon), summing to 2.9 min.", "Our DFT code, r²SCAN+U+rVV10 single point, 6 runs (spin-polarised, light settings): from 11 s (18 atoms, 20 k-points) to 22 s (36 atoms, 12 k-points) on 16 vCPUs, summing to 97 s.", "Our DFT code, r²SCAN+U+rVV10 relaxation, 3 runs (18 atoms, spin-polarised): from 35 s to 49 s (both of those: 96 k-points, 2 steps) on 16 vCPUs (Intel Xeon), summing to 2.0 min.", "Our DFT code, r²SCAN+U+rVV10 single point with band energies, 5 runs (18 atoms, spin-polarised): from 11 s (20 k-points, bands at 13 k-points) to 94 s (96 k-points, bands at 66 k-points) on 16 vCPUs, summing to 4.0 min.", "Our DFT code, r²SCAN+U+rVV10+SOC single point with band energies, 2 runs (18 atoms, 20 k-points): 57 s (bands at 13 k-points) and 81 s (with a search for the band edges over many further k-points) on 16 vCPUs (Intel Xeon).", "Together these used 2.8 vCPU-hours."]}}